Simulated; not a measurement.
{"material": "amorphous SiO₂/largely crystalline HfO₂ with an oxide layer of Ge, at 3.6×10¹⁴ cations/cm²", "family": "thinner and thicker dipole layers between amorphous silica and largely crystalline hafnia", "design": {"dopant": "Ge", "codopant": null, "share": 50, "cations": 4}, "added_cations_1e14_per_cm2": {"Ge": 3.63}, "method": "Learned potentials made this structure. NEP89 quenched the two films, and PET-MAD relaxed them, and then, with every mass set to 25 u, melted the middle of the stack at 5000 K, held it at 3200 K for 4.5 ps, cooled it to 1400 K in 9 ps and then to 100 K, and relaxed it. r²SCAN at 500 eV (PAW, Γ point, dipole correction) then relaxed it for up to 12 steps, towards 0.12 eV/Å. Atoms tagged 0 stayed where the potentials put them, and those tagged 2 moved as one body. The undoped stacks' and crystalline oxides' values were calculated beforehand in the DFT code, with the same PAW files. A threshold shift is the vacuum step of a blank, which is the same stack with a layer of HfO₂, less this stack's. The blank's layer has as many cations as this one. What HSE06 adds to the blank is taken from a blank with eight. No cell was tested for whether bonds still join the silica to the hafnia.", "check_against_measurements": "At this dose the method failed its check. With La, Al and Y, mean shifts from the blank were 0.165 V off, where predicting no shift gives 0.166, though the three came out in the measured order. From the stack with no layer, which wasn't the check's zero, they were 0.05 V off. The measured values were interpolated or scaled from other doses, and the other elements and quantities are unchecked at this one. No measured shift was compared for Ge.", "limits": "There is no silicon channel, gate metal or fixed charge, and the layer was put at the interface by hand. The potentials have no explicit long-range electrostatics. PET-MAD's energies favour large dipoles more than r²SCAN's do, so it probably exaggerates differences between layers. The slab's free faces can set its gap. The melt's height is fixed by an assumed volume for each oxide, which the added thickness mostly repeats.", "note": "This is one small glass. Its step scatters from glass to glass by 0.6 to 1.2 V, depending on the layer, so only the mean of many is a prediction. A state's shares are as the DFT code divides it among the atoms, and another division would give other shares.", "zero_of_the_shifts": "The blank only adds HfO₂ to HfO₂, which should shift nothing, yet its vacuum step lies 0.21 ± 0.05 V from that of the stack with no layer, for an unknown cause. So the zero of these shifts is unsure by about that much, and those from the blank were mostly more negative than the measured ones.", "threshold_shift_of_all_cells_V": {"mean": 0.013, "standard_error": 0.075, "cells": 125, "mean_from_the_stack_with_no_layer": 0.232}, "r2SCAN": {"vacuum_step_hafnia_less_silica_eV": -1.109, "slab_gap_eV": 4.373, "highest_filled_state_shares": {"Si": 0.0, "O": 0.95, "Hf": 0.05, "Ge": 0.0}, "lowest_empty_state_shares": {"Si": 0.01, "O": 0.4, "Hf": 0.56, "Ge": 0.03}, "threshold_shift_V": -0.849, "largest_force_left_eV_per_angstrom": 0.117, "dopants": {"Ge": {"effective_coordination_number": 3.93, "oxygen_bond_angstrom": 1.745, "share_of_its_oxygens_on_Si": 0.14, "share_of_its_oxygens_on_Hf": 0.79}}, "Si_O_Si_bridges": 44, "oxygens_on_one_Si": 8, "O_O_bonds": 0}, "structure_from_the_learned_potentials": {"cell_angstrom": [10.5, 10.5, 28.0], "elements": "Si Si Si O Si O Si O O O O Si Si Si Si O O Si O Si Si O O Si O Si O O Si O O Si O Si O Si Si O Si Si Si O O O O O O O O Si O O O O Si O O O O O O O O O O O O O O O O O O Hf Hf O O O O O O O O O Hf O O O O O O O O Hf O O O Hf O Hf O O Hf O Hf Hf Hf O O O Hf O O Hf Hf O O Hf O O Hf Hf O O O Hf Hf O O Hf Hf O Hf O O O O Hf Hf O O Hf O O O O Ge O O Ge O Ge O O O Ge", "tags": "101111000111011101011101101001101000010001110000010101001001000001010111211112112111222122212111221211221122222222112222112121111211212112121221111111111111", "positions_angstrom": [[2.628, 6.537, 11.623], [4.583, 10.281, 6.245], [5.451, 6.033, 11.234], [2.269, 10.209, 11.97], [1.076, 9.126, 11.555], [8.181, 4.051, 10.218], [7.96, 3.932, 8.63], [3.571, 0.845, 5.487], [2.392, 4.998, 7.749], [1.655, 2.31, 11.957], [5.719, 6.749, 9.812], [7.429, 7.933, 12.609], [2.43, 1.911, 6.004], [2.736, 1.181, 11.469], [4.386, 3.193, 10.483], [2.804, 0.827, 9.891], [4.439, 0.126, 7.848], [1.627, 3.816, 11.305], [9.932, 1.533, 7.503], [9.314, 4.857, 11.06], [8.832, 10.295, 11.324], [4.183, 6.575, 12.087], [4.771, 2.489, 9.025], [3.861, 10.394, 15.682], [5.33, 4.396, 11.032], [3.667, 1.329, 8.649], [2.852, 6.601, 10.002], [2.744, 3.464, 5.576], [8.448, 7.494, 6.802], [7.282, 1.603, 18.531], [4.186, 1.095, 14.698], [3.612, 7.319, 6.532], [1.928, 5.171, 12.158], [7.721, 10.218, 6.063], [0.664, 5.128, 5.883], [2.115, 6.365, 8.58], [6.062, 6.389, 8.27], [8.153, 0.913, 12.255], [2.249, 4.91, 6.124], [8.604, 1.15, 8.357], [9.87, 1.815, 5.899], [2.875, 3.759, 10.248], [0.474, 8.584, 10.1], [9.272, 6.453, 10.589], [9.361, 3.34, 5.562], [0.924, 1.578, 5.434], [7.606, 2.42, 8.172], [9.434, 7.773, 8.079], [8.337, 8.736, 5.761], [10.111, 7.326, 9.477], [4.711, 6.505, 7.41], [4.215, 1.985, 11.642], [7.852, 10.403, 7.676], [10.252, 9.916, 12.066], [9.651, 4.77, 6.305], [9.295, 4.494, 7.878], [0.598, 6.185, 8.969], [6.132, 10.405, 5.718], [3.072, 6.178, 5.476], [6.726, 6.478, 12.157], [4.128, 8.732, 5.946], [7.008, 7.414, 7.495], [8.808, 6.131, 5.971], [6.715, 4.896, 8.26], [2.352, 7.602, 7.541], [7.887, 0.243, 15.055], [8.712, 0.802, 5.32], [1.718, 7.761, 12.179], [2.51, 1.845, 7.631], [8.944, 0.544, 9.861], [3.569, 3.723, 13.989], [0.179, 4.053, 10.674], [8.632, 1.756, 22.607], [8.733, 0.083, 18.497], [3.088, 0.013, 18.624], [6.657, 8.876, 13.623], [2.424, 10.089, 16.439], [8.601, 3.507, 20.652], [9.024, 4.718, 12.623], [4.605, 1.943, 18.983], [0.947, 8.742, 22.68], [4.637, 8.883, 19.023], [6.057, 2.475, 16.289], [1.316, 4.921, 15.505], [4.756, 5.244, 21.137], [8.635, 8.748, 22.616], [8.599, 10.496, 20.66], [4.645, 9.021, 15.472], [5.876, 3.498, 20.84], [3.386, 1.749, 22.619], [8.604, 7.006, 20.651], [9.915, 3.289, 17.008], [0.631, 7.001, 20.851], [8.564, 3.492, 18.597], [8.413, 7.232, 13.761], [1.762, 4.992, 18.421], [3.387, 8.74, 22.607], [7.345, 6.998, 22.233], [10.148, 0.457, 16.903], [10.011, 5.252, 21.138], [1.724, 2.183, 15.728], [7.156, 2.858, 13.766], [7.34, 3.502, 22.233], [3.352, 6.978, 20.659], [5.56, 5.323, 16.929], [0.613, 9.018, 17.136], [10.012, 8.747, 21.15], [3.346, 0.001, 20.662], [3.347, 3.489, 20.653], [3.385, 5.235, 22.613], [10.012, 1.75, 21.145], [0.945, 1.75, 22.675], [0.942, 5.25, 22.671], [7.343, 10.5, 22.241], [2.766, 6.794, 18.591], [4.357, 5.153, 18.97], [0.624, 3.5, 20.854], [2.096, 10.496, 22.25], [6.196, 8.745, 22.664], [0.625, 10.497, 20.867], [7.925, 5.259, 14.164], [5.283, 2.838, 14.52], [6.19, 5.249, 22.662], [9.674, 5.126, 18.864], [8.632, 5.256, 22.604], [3.012, 3.484, 18.614], [0.05, 5.383, 16.977], [4.156, 6.896, 17.177], [4.704, 0.254, 17.185], [2.095, 6.992, 22.243], [7.848, 8.75, 15.346], [2.066, 8.826, 18.73], [4.755, 1.749, 21.142], [6.651, 7.11, 16.434], [6.193, 1.755, 22.666], [9.8, 2.106, 14.437], [9.931, 9.032, 18.814], [4.763, 8.744, 21.14], [5.459, 8.534, 17.233], [5.871, 10.499, 20.856], [8.982, 5.404, 15.732], [2.096, 3.496, 22.241], [5.877, 6.994, 20.842], [6.915, 4.431, 17.989], [9.673, 1.763, 19.122], [2.085, 1.699, 18.568], [5.78, 1.626, 17.722], [3.786, 3.859, 16.672], [9.712, 8.477, 15.865], [0.015, 1.955, 16.034], [6.011, 4.831, 14.988], [2.508, 3.726, 15.343], [8.011, 8.849, 11.357], [7.28, 9.529, 17.337], [1.139, 7.081, 17.236], [8.254, 1.467, 13.899]]}, "structure_after_r2SCAN": {"cell_angstrom": [10.5, 10.5, 28.0], "elements": "Si Si Si O Si O Si O O O O Si Si Si Si O O Si O Si Si O O Si O Si O O Si O O Si O Si O Si Si O Si Si Si O O O O O O O O Si O O O O Si O O O O O O O O O O O O O O O O O O Hf Hf O O O O O O O O O Hf O O O O O O O O Hf O O O Hf O Hf O O Hf O Hf Hf Hf O O O Hf O O Hf Hf O O Hf O O Hf Hf O O O Hf Hf O O Hf Hf O Hf O O O O Hf Hf O O Hf O O O O Ge O O Ge O Ge O O O Ge", "tags": "101111000111011101011101101001101000010001110000010101001001000001010111211112112111222122212111221211221122222222112222112121111211212112121221111111111111", "positions_angstrom": [[2.611, 6.589, 11.604], [4.583, 10.281, 6.245], [5.431, 6.075, 11.224], [2.246, 10.272, 11.987], [1.067, 9.18, 11.553], [8.169, 4.071, 10.218], [7.96, 3.932, 8.63], [3.571, 0.845, 5.487], [2.392, 4.998, 7.749], [1.65, 2.37, 11.934], [5.71, 6.773, 9.799], [7.389, 8.066, 12.53], [2.43, 1.911, 6.004], [2.735, 1.236, 11.484], [4.379, 3.23, 10.464], [2.827, 0.849, 9.911], [4.439, 0.126, 7.848], [1.609, 3.864, 11.262], [9.932, 1.533, 7.503], [9.315, 4.892, 11.032], [8.835, 10.372, 11.298], [4.164, 6.611, 12.077], [4.771, 2.489, 9.025], [3.74, 10.742, 15.524], [5.323, 4.434, 11.033], [3.667, 1.329, 8.649], [2.861, 6.634, 9.987], [2.744, 3.464, 5.576], [8.448, 7.494, 6.802], [7.159, 1.982, 18.29], [4.048, 1.412, 14.499], [3.612, 7.319, 6.532], [1.852, 5.244, 12.089], [7.721, 10.218, 6.063], [0.664, 5.128, 5.883], [2.115, 6.365, 8.58], [6.062, 6.389, 8.27], [8.157, 1.024, 12.178], [2.249, 4.91, 6.124], [8.604, 1.15, 8.357], [9.87, 1.815, 5.899], [2.874, 3.804, 10.225], [0.478, 8.62, 10.094], [9.258, 6.486, 10.558], [9.361, 3.34, 5.562], [0.924, 1.578, 5.434], [7.606, 2.42, 8.172], [9.434, 7.773, 8.079], [8.337, 8.736, 5.761], [10.12, 7.357, 9.474], [4.711, 6.505, 7.41], [4.208, 2.055, 11.653], [7.852, 10.403, 7.676], [10.234, 9.956, 12.062], [9.651, 4.77, 6.305], [9.295, 4.494, 7.878], [0.602, 6.205, 8.98], [6.132, 10.405, 5.718], [3.072, 6.178, 5.476], [6.71, 6.567, 12.126], [4.128, 8.732, 5.946], [7.008, 7.414, 7.495], [8.808, 6.131, 5.971], [6.715, 4.896, 8.26], [2.352, 7.602, 7.541], [7.739, 0.489, 14.932], [8.712, 0.802, 5.32], [1.725, 7.824, 12.171], [2.51, 1.845, 7.631], [8.996, 0.583, 9.837], [3.463, 4.056, 13.83], [0.159, 4.066, 10.62], [8.476, 2.185, 22.445], [8.603, 0.471, 18.333], [2.953, 0.427, 18.464], [6.573, 9.02, 13.497], [2.301, 10.445, 16.267], [8.445, 3.936, 20.491], [9.052, 4.826, 12.598], [4.482, 2.357, 18.815], [0.791, 9.171, 22.519], [4.494, 9.295, 18.867], [5.877, 2.804, 16.061], [1.199, 5.293, 15.346], [4.6, 5.673, 20.975], [8.479, 9.178, 22.455], [8.443, 10.924, 20.499], [4.555, 9.382, 15.322], [5.72, 3.927, 20.679], [3.23, 2.178, 22.457], [8.448, 7.435, 20.489], [9.851, 3.664, 16.876], [0.475, 7.43, 20.69], [8.442, 3.89, 18.426], [8.394, 7.426, 13.669], [1.627, 5.405, 18.292], [3.231, 9.168, 22.445], [7.189, 7.426, 22.071], [10.029, 0.823, 16.751], [9.856, 5.682, 20.976], [1.626, 2.552, 15.551], [7.057, 3.068, 13.556], [7.184, 3.931, 22.071], [3.196, 7.407, 20.497], [5.434, 5.686, 16.735], [0.495, 9.387, 16.992], [9.856, 9.176, 20.988], [3.19, 0.43, 20.5], [3.191, 3.918, 20.491], [3.229, 5.664, 22.451], [9.856, 2.179, 20.983], [0.789, 2.179, 22.513], [0.786, 5.679, 22.509], [7.187, 10.928, 22.079], [2.652, 7.204, 18.43], [4.224, 5.57, 18.817], [0.468, 3.929, 20.693], [1.94, 10.925, 22.088], [6.04, 9.174, 22.503], [0.469, 10.926, 20.705], [7.863, 5.456, 14.04], [5.172, 3.128, 14.279], [6.035, 5.678, 22.5], [9.519, 5.539, 18.683], [8.476, 5.686, 22.442], [2.878, 3.904, 18.457], [-0.057, 5.796, 16.823], [4.037, 7.281, 17.017], [4.567, 0.636, 17.022], [1.939, 7.421, 22.082], [7.737, 8.985, 15.246], [1.926, 9.242, 18.583], [4.599, 2.178, 20.981], [6.523, 7.45, 16.299], [6.037, 2.184, 22.504], [9.664, 2.407, 14.328], [9.795, 9.421, 18.661], [4.607, 9.172, 20.978], [5.332, 8.904, 17.096], [5.715, 10.928, 20.694], [8.823, 5.706, 15.657], [1.94, 3.925, 22.08], [5.721, 7.423, 20.68], [6.743, 4.734, 17.798], [9.519, 2.166, 18.963], [1.963, 2.115, 18.382], [5.632, 2.029, 17.535], [3.646, 4.274, 16.522], [9.601, 8.76, 15.75], [-0.07, 2.326, 15.906], [5.929, 5.108, 14.809], [2.4, 4.102, 15.182], [7.989, 8.946, 11.275], [7.169, 9.84, 17.213], [1.073, 7.471, 17.059], [8.158, 1.692, 13.781]]}, "run_times": ["melt and quench of 2 cells with the learned potential PET-MAD, 64 runs (156 atoms): 2,518 to 5,607 s each on 4 vCPUs (AMD EPYC, Intel Xeon).", "r²SCAN relaxation, 128 runs (156 atoms): 89 to 1,239 s each on 16 vCPUs (AMD EPYC, Intel Xeon).", "HSE06 single point, 3 runs (156 atoms): 444 to 1,556 s each on 16 vCPUs (AMD EPYC, Intel Xeon)."]}